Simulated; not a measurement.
{"formula": "C5H5ClN2", "space_group": "P2_1/c", "property": "relaxed structure and formation energy", "method": {"name": "r²SCAN+rVV10", "program": "dft", "known_error": "On molecular and organic crystals with hydrogen in our tests, none with a Hubbard U, it put 14 formation energies 0.1 eV per atom below their measured enthalpies, and made volumes 5% too small, on average. Its competing phases and elements may have used any of our builds. Put on one zero, their energies agreed within 0.13 meV per atom in nine of ten, but about one magnetic run in fifty ended in another state."}, "notes": ["The hull is built from a list of measured and predicted phases of these elements, in the same method. Most of those were relaxed by a learned potential and then loosely by DFT, which in a few left the potential's cell as it was.", "The formation energy leaves out zero-point energy, which matters with so much hydrogen, and in our tests those of compounds rich in N–H bonds lay 0.06 to 0.19 eV per atom below their measured enthalpies.", "The cohesive energy is relative to free atoms, and not to free molecules.", "An organic compound can lie far above the hull and still keep, since its bonds change only over high barriers.", "The groups are judged by their atoms' distances, and leave out bonds to metals.", "A label such as C1 counts that element's sites, in the structure's order.", "The formation energy is relative to graphite, H₂ molecules, N₂ molecules and Cl₂ molecules.", "In a crystal of molecules, the gap in r²SCAN+rVV10 was typically 35 to 45% narrower than by G₀W₀ in our tests."], "structure": {"cell": {"a": 13.205, "b": 5.743, "c": 7.011, "beta": 103.87}, "sites": [["C", "4e", 0.1489, 0.1459, 0.469], ["C", "4e", 0.2208, 0.7046, 0.0973], ["C", "4e", 0.2466, 0.2219, 0.4447], ["C", "4e", 0.3187, 0.6403, 0.0772], ["C", "4e", 0.332, 0.0789, 0.5009], ["H", "4e", -0.0067, 0.2164, 0.4306], ["H", "4e", 0.065, 0.0747, 0.8376], ["H", "4e", 0.2081, 0.6261, 0.6567], ["H", "4e", 0.2545, 0.1071, 0.8851], ["H", "4e", 0.4078, 0.1348, 0.4851], ["N", "4e", 0.0638, 0.2146, 0.9239], ["N", "4e", 0.1375, 0.5651, 0.0456], ["Cl", "4e", 0.4228, 0.6676, 0.6387]], "relaxed_in": "r²SCAN+rVV10", "before_relaxation": {"source": "a measured one from the Crystallography Open Database", "space_group": "P2_1/c", "cell": {"a": 13.352, "b": 5.758, "c": 7.266, "beta": 104.79}, "sites": [["C", "4e", 0.1474, 0.1409, 0.4567], ["C", "4e", 0.2221, 0.7027, 0.0902], ["C", "4e", 0.2436, 0.2195, 0.4344], ["C", "4e", 0.3183, 0.6365, 0.0715], ["C", "4e", 0.3297, 0.0806, 0.4935], ["H", "4e", 0.004, 0.226, 0.42], ["H", "4e", 0.0631, 0.102, 0.84], ["H", "4e", 0.213, 0.65, 0.646], ["H", "4e", 0.2497, 0.133, 0.879], ["H", "4e", 0.3942, 0.13, 0.486], ["N", "4e", 0.0606, 0.2262, 0.9036], ["N", "4e", 0.1372, 0.5679, 0.0347], ["Cl", "4e", 0.4234, 0.6759, 0.6395]]}}, "values": {"formation_energy_eV_per_atom": -0.098, "energy_above_hull_meV_per_atom": 272, "cohesive_energy_eV_per_atom": 4.8, "band_gap_eV": 3.01, "gap_is_direct": false, "least_direct_gap_eV": 3.06, "density_g_per_cm3": 1.65, "volume_Å3_per_atom": 9.93, "magnetic_order": "none", "covalent_groups_of_non_metals_per_formula_unit": {"C5H5ClN2": 1}, "dimensions_of_bonding": 0, "is_polar": false, "nearest_neighbours_Å": {"H–N": 1.01, "C–H": 1.08, "C–N": 1.34, "C–C": 1.37, "C–Cl": 1.74}, "neighbours": {"C1": "2 N at 1.35 Å and 1 C at 1.41 Å", "C2": "1 H at 1.09 Å, 1 N at 1.34 Å and 1 C at 1.38 Å (N–C–C 123°)", "C3 and C5": "1 H at 1.08 Å and 2 C at 1.37 to 1.41 Å (C–C–C 119°)", "C4": "2 C at 1.38 and 1.40 Å (119° apart) and 1 Cl at 1.74 Å", "H1": "1 N at 1.02 Å, facing 1 N at 1.98 Å (N–H···N 176°)", "H2": "1 N at 1.01 Å, facing 1 N at 2.59 Å (N–H···N 142°)", "H3, H4 and H5": "1 C at 1.08 to 1.09 Å", "N1": "2 H at 1.01 and 1.02 Å (119° apart) and 1 C at 1.35 Å", "N2": "2 C at 1.34 and 1.35 Å (119° apart)", "Cl": "1 C at 1.74 Å"}, "lowest_mixture_of_other_formulas": [{"formula": "NH4Cl", "space_group": "P-43m", "share_of_atoms": 0.462, "formation_energy_eV_per_atom": -0.706, "structure_is_from": "the Materials Project"}, {"formula": "C", "share_of_atoms": 0.346}, {"formula": "C3H6N6", "space_group": "P2_1/c", "share_of_atoms": 0.192, "formation_energy_eV_per_atom": -0.23}], "energy_above_that_mixture_meV_per_atom": 272}, "measured": ["Measured at 100 K: a = 13.352 Å, b = 5.758 Å, c = 7.266 Å and β = 104.79° (Pourayoubi et al., Acta Crystallographica E, 2007; COD 2216617). The relaxed volume is 4.4% smaller. In the measured cell, the relaxed fractional coordinates put every atom within 0.19 Å of its measured place.", "Measured: volume 10.39 Å³/atom (100 K, diffraction)."], "notes_on_the_results": {"notes": ["DFT reaches this structure both by itself and after a learned potential has taken the relaxation's first steps. No distortion of lower symmetry was looked for, except any that an order of spins or orbitals brings, so the crystal may be unstable against one.", "The strongest bonds, judged by their lengths, form separate C₅H₅N₂Cl groups, and the shortest contact between those is H–N at 1.98 Å. Between atoms other than H it is N–N at 3.00 Å.", "Another structure of this formula, a measured one (COD 2230214) in space group P2_1/c too, made of separate C₅H₅N₂Cl molecules whose atoms are bonded differently, lies 4 meV per atom above the crystal, which counts as a tie, and its volume is about 6% larger.", "No moments survive from a start with parallel spins.", "The band gap is indirect, from Γ to the zone-boundary point k = (0.5, 0.5, −0.5). The least direct gap lies at Γ. Here k is in the reciprocal axes of the conventional cell."]}, "run_times": {"relaxation_and_ground_state": ["The learned potential PET-MAD, first guess at the structure, which DFT may not use (52 atoms): 37 s on 4 vCPUs (AMD EPYC).", "r²SCAN+rVV10 single point, 2 runs (52 atoms, spin-polarised): 5 s (18 k-points) and 12 s (24 k-points) on 16 vCPUs.", "r²SCAN+rVV10 relaxation, 5 runs (52 atoms): from 10 s (105 k-points, 2 steps) to 49 s (18 k-points, 15 steps) on 16 vCPUs, summing to 2.1 min.", "r²SCAN+rVV10 single point with band energies, 6 runs (52 atoms, 24 k-points): from 4 s (bands at 9 k-points) to 26 s (bands at 72 k-points) on 16 vCPUs, summing to 88 s.", "Together these used 64 vCPU-minutes."]}}